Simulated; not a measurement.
{"material": "amorphous SiO₂/largely crystalline HfO₂ with an oxide layer of 50% La and 50% Pa", "family": "dipole layers between amorphous silica and largely crystalline hafnia", "design": {"dopant": "La", "codopant": "Pa", "share": 50}, "added_cations_1e14_per_cm2": {"La": 3.63, "Pa": 3.63}, "method": "Learned potentials made this structure. NEP89 quenched the two films, and PET-MAD relaxed them, and then, with every mass set to 25 u, melted the middle of the stack at 5000 K, held it at 3200 K for 4.5 ps, cooled it to 1400 K in 9 ps and then to 100 K, and relaxed it. r²SCAN at 500 eV (PAW, Γ point, dipole correction) then relaxed it for up to 12 steps, towards 0.12 eV/Å. Atoms tagged 0 stayed where the potentials put them, and those tagged 2 moved as one body. The undoped stacks' and crystalline oxides' values were calculated beforehand in the DFT code, with the same PAW files. A threshold shift is the vacuum step of a blank, which is the same stack with a layer of HfO₂, less this stack's.", "check_against_measurements": "This method missed its check: for six elements, differences between mean shifts were 0.32 V off, where 0.25 was allowed and predicting no change gives 0.44. That supports a large change's direction, and not its size. The other quantities are unchecked. No measured shift was compared for Pa.", "limits": "There is no silicon channel, gate metal or fixed charge, and the layer was put at the interface by hand. The potentials have no explicit long-range electrostatics. PET-MAD's energies favour large dipoles more than r²SCAN's do, so it probably exaggerates differences between layers. The slab's free faces can set its gap. The melt's height is fixed by an assumed volume for each oxide, which the added thickness mostly repeats.", "note": "This is one small glass. Its step scatters from glass to glass by 0.6 to 1.2 V, depending on the layer, so only the mean of many is a prediction. A state's shares are as the DFT code divides it among the atoms, and another division would give other shares.", "zero_of_the_shifts": "The blank only adds HfO₂ to HfO₂, which should shift nothing, yet its vacuum step lies 0.26 ± 0.05 V from that of the stack with no layer, for an unknown cause. So the zero of these shifts is unsure by about that much, and those from the blank were mostly more negative than the measured ones.", "threshold_shift_of_all_cells_V": {"mean": -0.387, "standard_error": 0.07, "cells": 128, "mean_from_the_stack_with_no_layer": -0.122}, "r2SCAN": {"vacuum_step_hafnia_less_silica_eV": -3.3, "slab_gap_eV": 0.904, "highest_filled_state_shares": {"O": 0.96, "Si": 0.04, "Hf": 0.0, "La": 0.0, "Pa": 0.0}, "lowest_empty_state_shares": {"O": 0.13, "Si": 0.0, "Hf": 0.02, "La": 0.0, "Pa": 0.84}, "threshold_shift_V": 1.604, "largest_force_left_eV_per_angstrom": 0.83, "dopants": {"La": {"effective_coordination_number": 5.63, "oxygen_bond_angstrom": 2.456, "share_of_its_oxygens_on_Si": 0.39, "share_of_its_oxygens_on_Hf": 0.57}, "Pa": {"effective_coordination_number": 4.97, "oxygen_bond_angstrom": 2.143, "share_of_its_oxygens_on_Si": 0.33, "share_of_its_oxygens_on_Hf": 0.5}}, "Si_O_Si_bridges": 42, "oxygens_on_one_Si": 13, "O_O_bonds": 0}, "structure_from_the_learned_potentials": {"cell_angstrom": [10.5, 10.5, 30.0], "elements": "O O O O O Si Si O O O O O O O Si O O Si O O O Si Si Si Si O O Si O O O Si O Si O O O O O O O Si O O O Si O Si O O Si Si O O Si O Si O O Si Si O O O Si O Si O O Si O Si O O O O Hf Hf O Hf Hf O O O O O O O O Hf O O Hf Hf O Hf O Hf Hf O O O Hf O Hf Hf O Hf O Hf O O O O Hf O Hf Hf O Hf O Hf O Hf O O O O O O O O O O O O O O O Hf Hf Hf O O O O O La O O O O La O La O La O O Pa Pa O O Pa O O O Pa", "tags": "000100001100000111100001011101001111100100100110101111101101001110011110211212212211111222212122211111211222112122121222111211122212112221212112111111111111111111111111", "positions_angstrom": [[8.595, 2.858, 5.347], [7.49, 2.323, 7.658], [4.572, 2.184, 7.942], [0.511, 5.124, 12.107], [8.938, 7.068, 8.599], [7.246, 3.088, 6.248], [4.482, 1.883, 6.353], [7.182, 4.684, 6.531], [7.476, 2.307, 12.024], [4.831, 10.463, 9.784], [0.291, 10.341, 8.012], [3.583, 8.041, 5.895], [9.866, 8.601, 6.306], [5.073, 6.066, 6.46], [10.054, 2.414, 5.95], [8.829, 5.851, 10.737], [0.934, 2.181, 13.029], [4.497, 1.624, 9.518], [3.976, 2.675, 10.733], [5.875, 2.416, 5.669], [7.478, 7.368, 6.497], [3.532, 6.531, 6.5], [8.811, 2.454, 8.58], [2.376, 9.028, 12.438], [6.568, 6.095, 7.034], [8.283, 3.508, 9.75], [2.782, 1.063, 9.389], [8.777, 0.047, 17.215], [2.935, 6.519, 8.02], [3.442, 5.114, 10.077], [10.207, 0.818, 5.612], [3.209, 9.513, 6.483], [3.738, 4.654, 12.58], [10.168, 8.728, 11.729], [0.775, 9.433, 12.657], [6.389, 7.371, 12.955], [9.067, 1.159, 9.474], [2.65, 5.409, 5.686], [6.499, 6.269, 8.655], [6.131, 1.966, 9.838], [4.184, 0.282, 6.108], [2.167, 3.931, 6.227], [0.823, 5.504, 9.477], [8.343, 9.506, 8.124], [10.048, 2.59, 7.56], [7.773, 6.665, 9.656], [6.438, 1.144, 14.112], [9.527, 10.202, 9.022], [5.977, 4.33, 11.045], [0.786, 3.398, 5.523], [4.294, 4.18, 11.135], [2.877, 0.213, 14.968], [9.753, 9.538, 10.437], [2.729, 9.224, 10.861], [0.02, 5.919, 10.778], [2.064, 4.099, 7.861], [3.281, 10.045, 9.541], [3.108, 10.028, 13.517], [1.741, 9.798, 5.888], [6.946, 3.037, 10.638], [8.673, 8.107, 7.33], [3.147, 9.31, 8.085], [0.397, 7.44, 11.108], [7.271, 9.991, 17.627], [7.227, 8.422, 12.052], [3.262, 2.797, 5.822], [2.335, 5.307, 8.932], [7.145, 7.853, 10.535], [6.853, 9.99, 12.114], [7.378, 0.875, 12.815], [8.826, 8.225, 12.517], [0.245, 10.005, 6.422], [3.9, 2.697, 24.586], [4.934, 2.669, 20.975], [5.462, 8.054, 19.203], [1.458, 2.697, 24.647], [3.586, 1.214, 20.367], [2.607, 4.446, 24.221], [9.108, 7.946, 22.632], [0.655, 4.751, 16.125], [0.019, 6.195, 23.122], [9.148, 9.701, 24.582], [2.439, 8.291, 19.285], [10.368, 6.247, 21.007], [1.293, 6.69, 17.037], [10.323, 9.678, 21.006], [5.853, 9.065, 15.249], [9.148, 2.7, 24.585], [6.706, 2.698, 24.639], [2.606, 0.946, 24.22], [6.387, 0.948, 22.821], [7.863, 6.418, 20.517], [7.853, 4.448, 24.214], [6.377, 6.107, 19.138], [1.458, 9.694, 24.645], [0.021, 2.698, 23.116], [9.11, 0.954, 22.629], [0.989, 2.784, 18.766], [3.996, 4.404, 20.455], [5.172, 6.158, 20.981], [2.51, 3.072, 20.228], [0.138, 2.824, 16.945], [2.607, 7.945, 24.222], [4.692, 9.806, 20.963], [2.191, 5.64, 13.421], [5.269, 6.198, 23.112], [6.383, 4.448, 22.822], [7.854, 7.947, 24.214], [9.434, 3.753, 14.807], [9.028, 0.776, 20.476], [3.86, 0.948, 22.635], [3.451, 9.833, 16.247], [6.707, 6.199, 24.638], [3.9, 9.7, 24.592], [8.849, 7.353, 16.8], [3.858, 7.952, 22.635], [3.967, 7.859, 20.508], [7.856, 0.948, 24.212], [1.135, 0.947, 22.831], [0.022, 9.696, 23.116], [10.445, 4.541, 19.135], [9.004, 4.626, 20.487], [7.596, 4.363, 19.107], [5.269, 2.698, 23.113], [3.938, 6.15, 15.047], [7.772, 9.421, 20.527], [8.088, 7.176, 14.999], [1.133, 4.449, 22.835], [1.46, 6.196, 24.653], [3.903, 6.198, 24.589], [9.356, 5.476, 16.866], [6.708, 9.699, 24.64], [8.495, 1.207, 16.136], [2.096, 4.25, 17.772], [9.105, 4.454, 22.63], [3.856, 4.452, 22.632], [9.148, 6.197, 24.594], [9.98, 2.619, 20.71], [1.135, 7.942, 22.833], [9.158, 8.012, 20.579], [5.269, 9.699, 23.116], [6.211, 10.119, 19.409], [2.706, 6.046, 20.536], [6.385, 7.949, 22.823], [3.788, 1.562, 15.135], [9.619, 9.304, 16.593], [2.105, 4.124, 14.903], [7.956, 3.531, 16.808], [8.879, 0.561, 13.317], [7.284, 1.279, 19.809], [4.649, 0.735, 18.795], [1.32, 0.381, 15.425], [8.956, 5.588, 13.466], [5.867, 2.357, 16.732], [1.471, 9.688, 17.598], [1.907, 0.94, 19.117], [4.103, 3.911, 16.042], [7.019, 6.914, 17.416], [0.425, 6.068, 14.54], [1.258, 6.343, 19.007], [5.866, 6.92, 15.047], [6.381, 4.896, 15.387], [9.676, 0.56, 18.5], [5.675, 0.486, 15.958], [9.895, 7.706, 18.729], [2.625, 7.501, 12.889], [4.829, 4.893, 18.683], [10.302, 1.711, 14.392]]}, "structure_after_r2SCAN": {"cell_angstrom": [10.5, 10.5, 30.0], "elements": "O O O O O Si Si O O O O O O O Si O O Si O O O Si Si Si Si O O Si O O O Si O Si O O O O O O O Si O O O Si O Si O O Si Si O O Si O Si O O Si Si O O O Si O Si O O Si O Si O O O O Hf Hf O Hf Hf O O O O O O O O Hf O O Hf Hf O Hf O Hf Hf O O O Hf O Hf Hf O Hf O Hf O O O O Hf O Hf Hf O Hf O Hf O Hf O O O O O O O O O O O O O O O Hf Hf Hf O O O O O La O O O O La O La O La O O Pa Pa O O Pa O O O Pa", "tags": "000100001100000111100001011101001111100100100110101111101101001110011110211212212211111222212122211111211222112122121222111211122212112221212112111111111111111111111111", "positions_angstrom": [[8.595, 2.858, 5.347], [7.49, 2.323, 7.658], [4.572, 2.184, 7.942], [0.42, 4.938, 11.979], [8.938, 7.068, 8.599], [7.246, 3.088, 6.248], [4.482, 1.883, 6.353], [7.182, 4.684, 6.531], [7.46, 2.378, 12.009], [4.845, 10.477, 9.788], [0.291, 10.341, 8.012], [3.583, 8.041, 5.895], [9.866, 8.601, 6.306], [5.073, 6.066, 6.46], [10.054, 2.414, 5.95], [8.784, 5.868, 10.726], [1.067, 2.342, 13.466], [4.486, 1.63, 9.521], [3.995, 2.695, 10.762], [5.875, 2.416, 5.669], [7.478, 7.368, 6.497], [3.532, 6.531, 6.5], [8.811, 2.454, 8.58], [2.45, 9.056, 12.401], [6.568, 6.095, 7.034], [8.298, 3.526, 9.741], [2.783, 1.069, 9.414], [8.728, 0.365, 17.449], [2.935, 6.519, 8.02], [3.403, 5.127, 10.108], [10.207, 0.818, 5.612], [3.209, 9.513, 6.483], [3.755, 4.752, 12.555], [10.24, 8.7, 11.718], [0.841, 9.433, 12.632], [6.553, 7.459, 13.136], [9.058, 1.152, 9.498], [2.65, 5.409, 5.686], [6.499, 6.269, 8.655], [6.126, 2.002, 9.83], [4.184, 0.282, 6.108], [2.167, 3.931, 6.227], [0.808, 5.569, 9.426], [8.343, 9.506, 8.124], [10.048, 2.59, 7.56], [7.746, 6.7, 9.645], [6.545, 1.192, 14.123], [9.527, 10.202, 9.022], [5.989, 4.386, 11.021], [0.786, 3.398, 5.523], [4.315, 4.208, 11.128], [3.023, 0.338, 14.808], [9.847, 9.436, 10.379], [2.752, 9.168, 10.819], [-0.045, 5.861, 10.718], [2.064, 4.099, 7.861], [3.301, 10.055, 9.523], [3.216, 10.146, 13.358], [1.741, 9.798, 5.888], [6.943, 3.078, 10.603], [8.673, 8.107, 7.33], [3.147, 9.31, 8.085], [0.432, 7.304, 11.289], [7.194, 10.414, 17.837], [7.281, 8.466, 12.088], [3.262, 2.797, 5.822], [2.335, 5.307, 8.932], [7.132, 7.848, 10.594], [6.915, 10.042, 12.105], [7.425, 0.944, 12.781], [8.883, 8.281, 12.521], [0.245, 10.005, 6.422], [3.585, 2.638, 24.725], [4.643, 2.614, 21.124], [5.292, 8.017, 19.266], [1.143, 2.637, 24.785], [3.378, 1.156, 20.388], [2.292, 4.386, 24.36], [8.793, 7.886, 22.771], [0.668, 4.661, 15.836], [-0.296, 6.136, 23.261], [8.833, 9.641, 24.721], [2.303, 8.176, 19.322], [10.179, 6.126, 21.119], [0.887, 7.431, 17.044], [10.053, 9.665, 21.163], [6.369, 9.29, 15.474], [8.833, 2.641, 24.724], [6.391, 2.638, 24.778], [2.291, 0.886, 24.359], [6.072, 0.889, 22.96], [7.654, 6.36, 20.707], [7.538, 4.388, 24.352], [6.363, 6.182, 19.186], [1.143, 9.635, 24.784], [-0.294, 2.638, 23.255], [8.795, 0.895, 22.767], [0.867, 2.598, 18.665], [3.902, 4.388, 20.467], [4.973, 6.122, 21.094], [2.53, 3.049, 19.792], [0.633, 2.643, 16.722], [2.292, 7.885, 24.361], [4.474, 9.746, 21.057], [2.044, 5.663, 13.084], [4.954, 6.139, 23.251], [6.068, 4.389, 22.961], [7.539, 7.887, 24.353], [9.494, 3.755, 14.907], [8.784, 0.78, 20.683], [3.545, 0.889, 22.773], [3.77, 9.949, 16.01], [6.392, 6.139, 24.777], [3.585, 9.641, 24.731], [9.314, 7.487, 16.863], [3.543, 7.892, 22.774], [3.772, 7.774, 20.584], [7.542, 0.889, 24.351], [0.82, 0.887, 22.969], [-0.293, 9.636, 23.254], [10.399, 4.254, 19.275], [8.912, 4.542, 20.613], [7.588, 4.414, 19.127], [4.954, 2.638, 23.252], [4.407, 6.537, 15.903], [7.646, 9.294, 20.384], [8.406, 7.184, 15.125], [0.818, 4.389, 22.974], [1.145, 6.136, 24.792], [3.588, 6.139, 24.728], [9.757, 5.498, 17.07], [6.393, 9.639, 24.779], [8.522, 1.368, 16.184], [1.926, 4.723, 17.595], [8.79, 4.394, 22.768], [3.541, 4.392, 22.771], [8.833, 6.138, 24.732], [9.653, 2.604, 21.099], [0.82, 7.883, 22.972], [8.989, 7.926, 20.732], [4.954, 9.639, 23.255], [6.026, 10.097, 19.528], [2.532, 5.926, 20.422], [6.07, 7.889, 22.962], [3.847, 1.723, 15.057], [9.664, 9.611, 17.042], [2.402, 4.616, 14.812], [7.931, 3.764, 16.839], [8.966, 0.665, 13.225], [6.941, 1.192, 20.294], [4.415, 0.638, 18.819], [1.475, 0.249, 15.324], [8.843, 5.583, 13.386], [5.895, 2.563, 16.776], [1.886, 9.58, 17.447], [1.672, 0.789, 19.247], [4.233, 4.21, 16.112], [7.345, 6.984, 17.555], [0.356, 6.051, 14.374], [1.063, 6.251, 18.881], [6.203, 7.155, 15.342], [6.588, 5.002, 15.358], [9.438, 1.227, 18.684], [5.732, 0.677, 15.971], [9.732, 7.522, 18.945], [2.695, 7.548, 12.977], [4.85, 4.878, 18.759], [10.311, 1.588, 14.566]]}, "run_times": ["melt and quench of 2 cells with the learned potential PET-MAD, 64 runs (168 atoms): 1,933 to 6,230 s each on 4 vCPUs (AMD EPYC, Intel Xeon).", "r²SCAN relaxation, 128 runs (168 atoms): 371 to 2,107 s each on 16 vCPUs (AMD EPYC, Intel Xeon).", "HSE06 single point, 4 runs (168 atoms): 621 to 896 s each on 16 vCPUs (AMD EPYC, Intel Xeon)."]}